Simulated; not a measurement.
{"formula": "SrPt2In2", "space_group": "C2/m", "property": "relaxed structure and formation energy", "method": {"name": "r²SCAN", "program": "our DFT code", "known_error": "On alloys and other crystals with few anions or none in our tests, it missed measured formation enthalpies by 0.05 eV per atom and volumes by 1.5% on average. Its competing phases and elements may have used any of our builds. Put on one zero, their energies agreed within 0.13 meV per atom in nine of ten, but about one magnetic run in fifty ended in another state."}, "notes": ["A learned potential took the relaxation's first steps, and DFT finished it. No distortion of lower symmetry was looked for, except any that an order of spins or orbitals brings, so the crystal may be unstable against one.", "The values with spin–orbit coupling rest on a further run, with no atom moved. All the others leave it out. In our tests on six compounds, our DFT code and VASP differed by 0.01 eV per atom on average in the coupling's effect on the formation energy.", "The hull is built from a list of measured and predicted phases of these elements, in the same method. Most of those were relaxed by a learned potential and then loosely by DFT, which in a few left the potential's cell as it was.", "In our tests the cohesive energies of 22 transition metals missed by 0.4 eV per atom on average, and a compound carries its elements' errors in proportion.", "The states at the Fermi level are averaged over about 0.1 eV.", "The formation energy is relative to fcc Sr (ferromagnetic in r²SCAN, unlike the real metal; the moments lower that metal by about 8 meV per Sr atom), fcc Pt and tetragonal In."], "structure": {"cell": {"a": 10.568, "b": 4.476, "c": 5.298, "beta": 107.39}, "sites": [["Sr", "2a", 0, 0, 0], ["Pt", "4i", 0.2649, 0, 0.8536], ["In", "4i", 0.348, 0, 0.4147]], "relaxed_in": "r²SCAN", "before_relaxation": {"source": "a calculated one, made by putting other elements into a structure from the Materials Project or the Crystallography Open Database and relaxing it with the learned potential PET-OMat", "space_group": "C2/m", "cell": {"a": 10.815, "b": 4.433, "c": 5.364, "beta": 107.19}, "sites": [["Sr", "2a", 0, 0, 0], ["Pt", "4i", 0.2668, 0, 0.8583], ["In", "4i", 0.3498, 0, 0.4214]]}}, "values": {"formation_energy_eV_per_atom": -0.782, "energy_above_hull_meV_per_atom": 31, "cohesive_energy_eV_per_atom": 4.37, "band_gap_eV": 0.0, "states_at_fermi_level_per_eV_per_atom": 0.36, "unenhanced_sommerfeld_coefficient_mJ_per_K2_per_mol_of_atoms": 0.86, "density_g_per_cm3": 9.83, "volume_Å3_per_atom": 23.91, "magnetic_order": "none", "formation_energy_with_spin_orbit_eV_per_atom": -0.75, "band_gap_with_spin_orbit_eV": 0.0, "states_at_fermi_level_with_spin_orbit_per_eV_per_atom": 0.39, "dimensions_of_bonding": 3, "is_polar": false, "nearest_neighbours_Å": {"Pt–In": 2.72, "Sr–Pt": 3.12}, "neighbours": {"Sr": "6 Pt (2 at 3.12 and 4 at 3.26 Å) and 10 In (2 at 3.68, 4 at 3.77 and 4 at 3.81 Å)", "Pt": "4 In (1 at 2.72, 2 at 2.73 and 1 at 2.84 Å), 2 Pt at 2.79 Å and 3 Sr (1 at 3.12 and 2 at 3.26 Å)", "In": "4 Pt (1 at 2.72, 2 at 2.73 and 1 at 2.84 Å), 3 In (1 at 3.07 and 2 at 3.35 Å) and 5 Sr (1 at 3.68, 2 at 3.77 and 2 at 3.81 Å)"}, "lowest_mixture_of_other_formulas": [{"formula": "Sr4Pt9In13", "space_group": "P-6m2", "share_of_atoms": 0.612, "formation_energy_eV_per_atom": -0.768, "structure_is_by_analogy": true}, {"formula": "Sr2Pt3In4", "space_group": "P-62m", "share_of_atoms": 0.212, "formation_energy_eV_per_atom": -0.817, "structure_is_from": "the Materials Project"}, {"formula": "SrPt2", "space_group": "Fd-3m", "share_of_atoms": 0.176, "formation_energy_eV_per_atom": -0.946, "structure_is_from": "the Materials Project"}], "energy_above_that_mixture_meV_per_atom": 28}, "notes_on_the_results": {"notes": ["The crystal lies 31 meV per atom above another structure of this formula, one from Alexandria in space group P2_1/m. That structure has a formation energy of −0.813 eV per atom and 23.5 Å³ per atom, and is listed with 10 atoms in its primitive cell. On its own mesh of k-points, that structure's gap is zero in r²SCAN.", "No lower state came from starting with parallel spins."]}, "run_times": {"relaxation_and_ground_state": ["The learned potential PET-MAD, first guess at the structure, which DFT may not use (5 atoms): 11 s on 4 vCPUs (Intel Xeon).", "Our DFT code, r²SCAN single point, 5 runs (5 atoms): from 12 s (300 k-points, light settings) to 28 s (768 k-points) on 4 vCPUs (Intel Xeon), summing to 89 s.", "Our DFT code, r²SCAN relaxation, 2 runs (5 atoms, 5 steps): 10 s (336 k-points) and 17 s (768 k-points) on 16 vCPUs.", "Our DFT code, r²SCAN single point with band energies (5 atoms, 360 k-points, bands at 506 k-points): 16 s on 16 vCPUs (Intel Xeon).", "Our DFT code, r²SCAN single point with density of states (5 atoms, 243 k-points, 1,944-point k-mesh for the density of states): 10 s on 16 vCPUs (Intel Xeon).", "Our DFT code, r²SCAN+SOC single point with density of states (5 atoms, 243 k-points, 1,944-point k-mesh for the density of states): 35 s on 16 vCPUs (Intel Xeon).", "Together these used 30 vCPU-minutes."]}}